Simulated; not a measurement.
{"material": "amorphous Cu₄₄Zr₂₉Ni₁₆B₁₁", "nominal_atomic_percent": {"B": 11.0, "Cu": 44.0, "Ni": 16.0, "Zr": 29.0}, "how_its_cells_were_made": "The learned potential PET-MAD-S 1.6 cooled 6 melts of about 100 atoms (starting temperature 3400 to 3700 K) at 92 to 100 K/ps, with its pressure corrected to DFT's, to 45% of their starting temperature, and then to 300 K in a few ps. VASP, in r²SCAN at one k-point, without spin, then relaxed each glass's atoms and volume at 0 K. So fast a quench leaves more disorder than a real glass has, and the composition may really crystallise or unmix.", "cell": "Number 6 of 6. One cell's values scatter about the glass's.", "atoms_in_the_cell": {"B": 11, "Cu": 45, "Ni": 16, "Zr": 30}, "structure": {"method": "A learned potential's quench, relaxed in r²SCAN by VASP.", "cubic_cell_side_angstrom": 11.303, "positions_angstrom": {"B": [[0.92, 2.35, 4.62], [2.68, 5.42, 4.26], [7.36, 9.51, 4.05], [3.4, 0.63, 9.58], [8.05, 10.57, 8.74], [9.61, 1.72, 6.72], [5.26, 2.13, 8.78], [4.18, 10.52, 10.36], [2.72, 5.63, 5.91], [7.17, 2.64, 2.44], [5.77, 5.25, 10.14]], "Cu": [[6.15, 6.69, 8.53], [3.75, 4.5, 2.75], [9.21, 8.92, 5.26], [4.82, 10.57, 1.24], [10.07, 6.27, 10.62], [11.09, 7.86, 8.74], [8.78, 4.7, 4.5], [5.91, 1.97, 6.68], [9.14, 3.02, 2.53], [8.76, 6.78, 8.55], [7.27, 6.06, 6.48], [7.23, 8.67, 9.03], [8.18, 11.27, 6.76], [7.81, 1.93, 0.45], [2.5, 9.51, 2.49], [3.73, 9.58, 6.12], [3.4, 1.93, 7.77], [5.46, 2.16, 4.13], [0.86, 8.6, 10.88], [4.14, 0.64, 5.72], [1.95, 3.27, 1.02], [0.09, 4.73, 0.63], [9.76, 6.75, 6.37], [4.94, 5.04, 0.66], [6.25, 11.09, 5.14], [10.08, 5.36, 2.54], [0.34, 10.13, 1.58], [5.16, 1.1, 10.59], [8.8, 7.16, 1.27], [2.63, 5.6, 0.72], [7.58, 4.86, 9.3], [6.62, 7.15, 10.99], [4.87, 8.71, 9.36], [10.56, 7.23, 4.13], [10.93, 5.33, 8.16], [0.72, 3.65, 9.64], [9.63, 3.91, 9.92], [2.35, 4.52, 7.7], [5.74, 6.68, 2.16], [4.13, 0.38, 3.21], [9.35, 10.93, 1.12], [2.29, 2.06, 2.96], [6.92, 8.8, 1.7], [0.15, 10.92, 10.73], [9.27, 9.18, 2.7]], "Ni": [[6.26, 4.36, 3.02], [10.79, 0.35, 5.65], [1.49, 1.23, 9.45], [6.02, 3.32, 10.36], [1.23, 6.73, 7.05], [1.91, 0.03, 7.12], [10.3, 2.74, 5.04], [0.18, 3.29, 2.89], [3.26, 6.99, 2.63], [0.05, 9.58, 3.94], [1.39, 5.33, 2.77], [8.75, 10.98, 4.41], [9.22, 9.12, 7.71], [4.14, 6.34, 9.88], [9.04, 0.33, 10.32], [6.47, 4.05, 5.45]], "Zr": [[2.13, 7.74, 4.63], [3.66, 7.28, 7.47], [9.45, 8.95, 10.51], [2.52, 0.44, 0.6], [7.67, 4.7, 0.84], [1.58, 6.25, 9.8], [1.91, 11.23, 4.61], [5.2, 4.31, 7.68], [0.5, 7.44, 1.8], [7.17, 0.17, 2.49], [3.79, 8.2, 0.4], [10.81, 2.05, 0.13], [4.96, 6.04, 4.78], [7.67, 1.81, 8.85], [10.47, 0.07, 8.33], [7.93, 2.05, 4.87], [0.37, 4.94, 5.16], [3.39, 3.33, 10.12], [10.7, 0.84, 3.1], [6.75, 10.42, 10.81], [4.99, 2.45, 1.54], [5.27, 11.01, 8.06], [8.96, 4.02, 7.11], [6.74, 8.68, 6.4], [4.98, 9.07, 3.61], [0.67, 2.44, 7.16], [0.26, 9.08, 6.48], [7.79, 7.07, 3.87], [3.19, 3.19, 5.23], [2.25, 9.8, 9.06]]}}, "density": {"method": "The volume that VASP's r²SCAN gave after the learned potential's quench.", "known_error": "Against 31 measured amorphous metals it was 3% high on average, and its root-mean-square error in a change was 9%.", "g_per_cm3": 7.65}, "resistivity": {"method": "Calculated by the Kubo–Greenwood formula, in r²SCAN without spin, by our plane-wave PAW DFT code, at 500 eV on a shifted 3×3×3 mesh. The formula's delta function is broadened to a half-width of 0.1 eV at 1/e of its height. The conductivity is averaged over the axes. The structure is VASP's relaxed one, with no thermal motion, so the temperature enters only by the Fermi function. Spin–orbit coupling, localisation beyond the cell, and a real sample's impurities, voids and surfaces are left out.", "known_error": "It narrowly missed our bar on 93 measured amorphous metals with under 40% of Mn, Fe and Co. It was about 10% low on average, and the root-mean-square error of the logarithm was 26% (32% among films), against 53% for one constant. By a split made afterwards, the 71 that are based on transition metals give 21% against 28%, with 83% of clearly different pairs in the right order, where our bar is 85%. All ten that measure over 300 µΩ cm came out at 0.4 to 0.7 of that. Only one of the 93 held nitrogen, and none was a boride or phosphide of an early transition metal.", "at_300_k_microohm_cm": 197.0, "at_other_broadenings_microohm_cm": {"0.05 eV": 234.0, "0.2 eV": 182.0, "0.4 eV": 175.0}, "notes_on_the_results": {"cautions": ["Among the checked alloys that were calculated at 100 to 200 µΩ cm, one constant did as well as this method (22%), so a small difference from another such alloy may not be real."]}}, "density_of_states": {"method": "Our sums over the same levels, in r²SCAN without spin, by our plane-wave PAW DFT code, each broadened by exp(−x²/s²) with s = 0.15 eV, and counting both spins.", "known_error": "It wasn't checked against measurements. A measured Sommerfeld coefficient is larger than the bare one, by the electrons' coupling to vibrations and spins.", "at_the_fermi_level_per_ev_and_atom": 0.58}, "run_times": ["r²SCAN ground state and Kubo–Greenwood sums in our DFT code (102 atoms): 296 s on 16 vCPUs (AMD EPYC)."]}